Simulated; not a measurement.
{"formula": "Tl3HfSb3Se8", "space_group": "R-3m", "property": "orbital make-up of the electronic states", "method": {"name": "r²SCAN+rVV10, with Löwdin's projections of the states", "program": "our DFT code", "known_error": "In our tests on 61 crystals, our DFT code and VASP agreed within 0.05 eV on a centre and 1 point on a share nine times in ten, but another choice of orbitals often changes a share by 10 to 60% of itself, and typically moves a centre by 0.1 eV, or by 0.3 for an early metal's d and 0.7 for a metal's p."}, "notes": ["Our DFT code projects the states on free atoms' orbitals, made orthogonal by Löwdin's method, and our own script averages over energy, so counts and shares are approximate.", "A shell's centre is the mean energy of the middle 80% of its filled states, over all its element's atoms, and its marks are the means around their 10% and 90% points. Its count includes its share of the bonds, so a formally empty shell has one too.", "Energies are from the valence-band top, and states are counted down to −17 eV. A shell may have gaps between its marks, so its centre is a mean and needn't be a level. Weight in a distant band can pull a mark far out, and the centre too.", "The shares of the highest filled and the lowest empty state are means over any states that are degenerate with them. Those within 0.3 eV can differ, since a flatter band nearby can outweigh that state.", "The rest of the states lies in shells that aren't named, such as most elements' outer s, or in no orbital, as between the atoms. Most metals' empty p shells aren't projected on, so their neighbours' counts and shares take in part of that weight.", "The remaining notes are on the crystal's structure and ground state.", "The ground state's two gaps alone don't show whether spin–orbit coupling has inverted the bands.", "With spin–orbit coupling a gap in r²SCAN+rVV10 is usually too narrow, unless the bands are inverted, so it needn't be nearer the real one than the gap without."], "caution": "The crystal's structure or ground state is in some doubt; see the notes after the results.", "structure": {"cell": {"a": 8.14, "c": 22.873}, "sites": [["Tl", "9d", 0.5, 0, 0.5], ["Hf", "3a", 0, 0, 0], ["Sb", "9e", 0.5, 0, 0], ["Se", "6c", 0, 0, 0.2618], ["Se", "18h", 0.1581, 0.8419, 0.0672]], "relaxed_in": "r²SCAN+rVV10", "starting_structure": "a calculated one from the Alexandria database"}, "values": {"filled_shells": {"Tl 6s": {"electrons_per_atom": 1.9, "centre_eV": -4.84, "lower_mark_eV": -6.3, "upper_mark_eV": -1.1}, "Tl 6p": {"electrons_per_atom": 1.0, "centre_eV": null, "lower_mark_eV": null, "upper_mark_eV": -1.1}, "Hf 5d": {"electrons_per_atom": 2.6, "centre_eV": null, "lower_mark_eV": null, "upper_mark_eV": -0.7}, "Sb 5s": {"electrons_per_atom": 1.9, "centre_eV": -8.28, "lower_mark_eV": -12.5, "upper_mark_eV": -0.8}, "Sb 5p": {"electrons_per_atom": 2.4, "centre_eV": null, "lower_mark_eV": null, "upper_mark_eV": -2.3}, "Se 4p": {"electrons_per_atom": 4.5, "centre_eV": -2.68, "lower_mark_eV": -5.6, "upper_mark_eV": -0.8}}, "shares_within_0.3_eV_of_the_valence_band_top_percent": {"Se 4p": 66, "Sb 5s": 15, "Tl 6s": 7, "Hf 5d": 5, "Tl 6p": 3, "Sb 5p": 2, "the rest": 3}, "shares_within_0.3_eV_of_the_conduction_band_bottom_percent": {"Tl 6p": 50, "Sb 5p": 24, "Se 4p": 7, "Tl 6s": 1, "the rest": 18}, "shares_of_the_highest_filled_state_percent": {"Se 4p": 48, "Hf 5d": 20, "Tl 6s": 16, "Sb 5s": 14, "the rest": 3}, "shares_of_the_lowest_empty_state_percent": {"Tl 6p": 53, "Sb 5p": 25, "Se 4p": 2, "the rest": 20}}, "ground_state": {"method": "r²SCAN+rVV10", "program": "our DFT code", "energy_above_hull_meV_per_atom": 14, "magnetic_order": "none"}, "notes_on_the_results": {"notes": ["Part of Tl 6p lies far down, among the s bands, which pull its lower mark down to −13.3 eV, and can pull its centre too, which comes out at −4.92 eV, so neither is given as a value.", "Part of Hf 5d lies far down, among the s bands, which pull its lower mark down to −11.0 eV, and can pull its centre too, which comes out at −3.29 eV, so neither is given as a value.", "Part of Sb 5p lies far down, among the s bands, which pull its lower mark down to −11.3 eV, and can pull its centre too, which comes out at −4.42 eV, so neither is given as a value.", "These states are calculated without spin–orbit coupling, which would split Hf 5d, Sb 5p, Se 4p and Tl 6p, and could mix or swap the make-up of the band edges.", "The remaining notes are on the crystal's structure and ground state.", "In r²SCAN+rVV10, a gap as narrow as this crystal's is often half the real one, or less."]}, "run_times": {"this_property": ["Our DFT code, r²SCAN+rVV10 single point with density of states (15 atoms, 5×5×5 k-mesh, 9×9×9 k-mesh for the density of states): 74 s on 16 vCPUs (Intel Xeon)."]}}